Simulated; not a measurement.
{"pair": "Rh–In", "atomic_numbers": [45, 49], "series": ["Short-range repulsion between Rh and another atom", "Short-range repulsion between In and another atom"], "about": "The energy of two neutral atoms as they're pushed together, over that of the separate atoms in the same method. It sets how an ion scatters and slows in plasma etching, sputtering and implantation. Each value is that of the lowest electronic state found with the nuclei at rest. A real collision can be too fast to stay in that state, and can eject electrons, and in a solid the neighbours change the last few eV.", "method": "All-electron calculations in PySCF, spin-unrestricted, with scalar relativity (spin-free X2C), Gaussian nuclei, density fitting and no spin–orbit coupling. The basis is Dyall's uncontracted all-electron triple-zeta one, to which we added even-tempered diffuse functions, and d and f functions in its gaps. It has no counterpoise correction. Of the functionals, r²SCAN is the main one, and only ωB97M-V has a term for dispersion.", "search": "At each distance r²SCAN searched the spins and the numbers of filled σ, π, δ and φ orbitals, in the like double-zeta basis, with real orbitals and the symmetry C2v. It moved one electron at a time, tried the neighbouring distances' configurations and orbitals, and tried opposite spins on the two atoms. The other methods ranked up to twelve of its configurations within 2 eV of its lowest, in that basis. Its own lowest few and each of theirs were then run in the triple-zeta basis, where each method gives its lowest. They all start from r²SCAN's orbitals, so they can miss a state that it puts higher or lacks, as where Hartree–Fock would part the two spins further, or slide into another of the same symmetry. No solution's stability was tested, so one may be a saddle point, and too high. For each free atom, up to eight within 2 eV were run in every method. A d-block atom was also run from every high-spin filling of its s and d orbitals, and of their hybrids. Under about 100 eV, Hartree–Fock then made a like search of its own for the pair, and gives the lower of its two results. MP2 and CCSD(T) weren't run on that search's states.", "correlated_methods": "CCSD(T) is unrestricted MP2 in the triple-zeta basis, plus the difference between CCSD(T) and MP2 in the double-zeta one, without its highest empty orbitals. For the pair it's the lowest over the configurations that are lowest in r²SCAN, ωB97M-V or MP2. A run with an amplitude over 0.6 has broken down, and isn't counted, for the pair or for an atom. CCSD(T) also needs the same Hartree–Fock determinant in both bases. So under 100 eV it isn't given where a jump in the difference between their MP2 correlation energies suggests otherwise, as at about 0.2% of points. MP2 and CCSD(T) correlate the outer 22 of the 94 electrons, and are given only at distances where a gap still lies between those and the rest. In MP2 tests of four heavy pairs that freeze shallow shells, that raised the repulsion by up to 4% at 20 to 110 eV, and by up to 16% at a few eV.", "formulas": "ZBL, Kr–C and Molière aren't calculations of this pair. They're the general screened Coulomb formulas that simulators of sputtering and implantation use, with the last two on Firsov's screening length, as in SDTrimSP's manual (Mutzke et al., report IPP 2019-02).", "numerical_checks": "A sample of 89 pairs was searched again, about twice as widely. Atoms with open d shells are the hardest to search, and there is one such atom in 39 of those pairs, and two in 14. Of the sample's 1845 distances, the second search was over 0.05 eV lower at 5 (at worst by 0.08 eV, for Mg–La at 2.2 Å, or 4% of its energy of 2.11 eV), and the first at 4 (at worst by 0.12 eV, for Br–Zr at 2 Å, or 7.1% of its energy of -1.67 eV). At 24 test geometries of 12 pairs, a much finer grid, exact integrals on the same density, and dropping fewer nearly dependent functions each moved r²SCAN's repulsion by at most 0.004 eV, and at most 0.7%.", "lab_check": "This sort of pair hasn't been checked against measurements, which we have only for pairs of noble gases. Pairs of noble gases missed our check against 26 curves of 14 pairs, which were fitted to the scattering of fast beams between 1954 and 1974, and mostly come from one review (Leonas, Sov. Phys. Usp. 15, 266 (1973)). At the middles of those curves, from 0.4 to 78 eV, r²SCAN's closest approach is off by a mean 5.4% (the mark was 5%, the signed mean is +3.7% and the worst 13%), CCSD(T)'s by 5.4% and the ZBL formula's by 9.7%. In its changes between pairs, of a mean 0.61 Å, r²SCAN is off by 21% (the mark was a third), with the right sign in 219 of the 222 over 0.1 Å.", "free_atoms_in_r²SCAN": {"Rh": {"spin": 3, "highest_filled_level_eV": -4.94, "spin_in_other_methods": {"LDA": 1}}, "In": {"spin": 1, "highest_filled_level_eV": -3.06}}, "energies_eV": [{"distance_Å": 0.35, "r²SCAN": 8588.3, "LDA": 8563.4, "PBE0": 8582.5, "ωB97M-V": 8587.8, "Hartree–Fock": 8602.9, "ZBL": 8664.5, "Kr–C": 8098.3, "Molière": 9089.2}, {"distance_Å": 0.4, "r²SCAN": 5901.5, "LDA": 5880.0, "PBE0": 5897.3, "ωB97M-V": 5901.3, "Hartree–Fock": 5914.5, "ZBL": 5987.2, "Kr–C": 5565.0, "Molière": 6529.9}, {"distance_Å": 0.45, "r²SCAN": 4241.1, "LDA": 4223.5, "PBE0": 4238.2, "ωB97M-V": 4241.6, "Hartree–Fock": 4253.7, "ZBL": 4253.5, "Kr–C": 3925.8, "Molière": 4793.2}, {"distance_Å": 0.5, "r²SCAN": 3147.2, "LDA": 3133.8, "PBE0": 3145.4, "ωB97M-V": 3148.3, "Hartree–Fock": 3158.6, "ZBL": 3090.6, "Kr–C": 2830.3, "Molière": 3574.4}, {"distance_Å": 0.6, "r²SCAN": 1798.3, "LDA": 1786.5, "PBE0": 1796.3, "ωB97M-V": 1798.4, "Hartree–Fock": 1808.9, "ZBL": 1719.6, "Kr–C": 1549.7, "Molière": 2055.3}, {"distance_Å": 0.7, "r²SCAN": 1026.4, "LDA": 1017.4, "PBE0": 1024.8, "ωB97M-V": 1026.5, "Hartree–Fock": 1033.9, "ZBL": 1008.5, "Kr–C": 894.8, "Molière": 1219.1}, {"distance_Å": 0.8, "r²SCAN": 603.2, "LDA": 596.6, "PBE0": 602.2, "ωB97M-V": 603.3, "Hartree–Fock": 608.5, "ZBL": 615.0, "Kr–C": 536.9, "Molière": 738.8}, {"distance_Å": 0.9, "r²SCAN": 374.2, "LDA": 369.0, "PBE0": 373.5, "ωB97M-V": 374.3, "Hartree–Fock": 378.8, "MP2": 375.7, "CCSD(T)": 376.2, "ZBL": 386.8, "Kr–C": 331.4, "Molière": 455.0}, {"distance_Å": 1.0, "r²SCAN": 240.6, "LDA": 236.5, "PBE0": 240.5, "ωB97M-V": 241.3, "Hartree–Fock": 245.6, "MP2": 242.3, "CCSD(T)": 243.0, "ZBL": 249.6, "Kr–C": 208.9, "Molière": 283.8}, {"distance_Å": 1.1, "r²SCAN": 156.5, "LDA": 152.9, "PBE0": 156.6, "ωB97M-V": 157.2, "Hartree–Fock": 161.8, "MP2": 157.4, "CCSD(T)": 158.4, "ZBL": 164.7, "Kr–C": 133.7, "Molière": 178.8}, {"distance_Å": 1.2, "r²SCAN": 102.1, "LDA": 98.53, "PBE0": 102.3, "ωB97M-V": 102.7, "Hartree–Fock": 107.1, "MP2": 102.2, "CCSD(T)": 103.3, "ZBL": 110.9, "Kr–C": 86.67, "Molière": 113.6}, {"distance_Å": 1.3, "r²SCAN": 66.03, "LDA": 62.79, "PBE0": 66.36, "ωB97M-V": 66.74, "Hartree–Fock": 71.35, "MP2": 65.82, "CCSD(T)": 66.93, "ZBL": 76.03, "Kr–C": 56.69, "Molière": 72.64}, {"distance_Å": 1.4, "r²SCAN": 42.09, "LDA": 39.23, "PBE0": 42.49, "ωB97M-V": 42.75, "Hartree–Fock": 47.63, "MP2": 41.09, "CCSD(T)": 42.71, "ZBL": 53.0, "Kr–C": 37.37, "Molière": 46.74}, {"distance_Å": 1.5, "r²SCAN": 26.25, "LDA": 23.7, "PBE0": 26.62, "ωB97M-V": 26.72, "Hartree–Fock": 31.43, "MP2": 24.98, "CCSD(T)": 26.54, "ZBL": 37.5, "Kr–C": 24.78, "Molière": 30.23}, {"distance_Å": 1.6, "r²SCAN": 15.84, "LDA": 13.52, "PBE0": 16.15, "ωB97M-V": 16.13, "Hartree–Fock": 20.76, "MP2": 14.48, "CCSD(T)": 15.95, "ZBL": 26.9, "Kr–C": 16.52, "Molière": 19.64}, {"distance_Å": 1.8, "r²SCAN": 4.624, "LDA": 2.591, "PBE0": 4.88, "ωB97M-V": 4.739, "Hartree–Fock": 8.726, "MP2": 3.176, "CCSD(T)": 4.578, "ZBL": 14.35, "Kr–C": 7.43, "Molière": 8.383}, {"distance_Å": 2.0, "r²SCAN": -0.006, "LDA": -1.831, "PBE0": 0.286, "ωB97M-V": 0.119, "Hartree–Fock": 3.384, "MP2": -1.431, "CCSD(T)": -0.058, "ZBL": 7.958, "Kr–C": 3.387, "Molière": 3.623}, {"distance_Å": 2.2, "r²SCAN": -1.837, "LDA": -3.388, "PBE0": -1.56, "ωB97M-V": -1.568, "Hartree–Fock": 1.234, "MP2": -2.161, "CCSD(T)": -1.648, "ZBL": 4.549, "Kr–C": 1.56, "Molière": 1.582}], "closest_approach": {"about": "The turning point of a head-on collision with that energy in the centre-of-mass frame, by interpolating each method's energies.", "values": [{"energy_eV": 1, "distance_Å": {"r²SCAN": 1.938, "LDA": 1.853, "PBE0": 1.954, "ωB97M-V": 1.943, "MP2": 1.864, "CCSD(T)": 1.932, "ZBL": 2.782, "Kr–C": 2.316, "Molière": 2.312}, "formulas'_errors_in_%_of_r²SCAN's_distance": {"ZBL": 43.5, "Kr–C": 19.5, "Molière": 19.3}, "of_the_methods_but_Hartree–Fock": {"spread_in_%_of_r²SCAN's_distance": 5.2, "against_ZBL": "all stop the atoms closer together"}}, {"energy_eV": 3, "distance_Å": {"r²SCAN": 1.852, "LDA": 1.788, "PBE0": 1.862, "ωB97M-V": 1.855, "Hartree–Fock": 2.025, "MP2": 1.805, "CCSD(T)": 1.849, "ZBL": 2.355, "Kr–C": 2.031, "Molière": 2.045}, "formulas'_errors_in_%_of_r²SCAN's_distance": {"ZBL": 27.1, "Kr–C": 9.7, "Molière": 10.4}, "of_the_methods_but_Hartree–Fock": {"spread_in_%_of_r²SCAN's_distance": 4.0, "against_ZBL": "all stop the atoms closer together"}}, {"energy_eV": 10, "distance_Å": {"r²SCAN": 1.682, "LDA": 1.647, "PBE0": 1.687, "ωB97M-V": 1.686, "Hartree–Fock": 1.769, "MP2": 1.66, "CCSD(T)": 1.683, "ZBL": 1.921, "Kr–C": 1.725, "Molière": 1.758}, "formulas'_errors_in_%_of_r²SCAN's_distance": {"ZBL": 14.2, "Kr–C": 2.5, "Molière": 4.5}, "of_the_methods_but_Hartree–Fock": {"spread_in_%_of_r²SCAN's_distance": 2.4, "against_ZBL": "all stop the atoms closer together"}}, {"energy_eV": 30, "distance_Å": {"r²SCAN": 1.472, "LDA": 1.454, "PBE0": 1.475, "ωB97M-V": 1.476, "Hartree–Fock": 1.511, "MP2": 1.464, "CCSD(T)": 1.475, "ZBL": 1.567, "Kr–C": 1.453, "Molière": 1.502}, "formulas'_errors_in_%_of_r²SCAN's_distance": {"ZBL": 6.4, "Kr–C": -1.3, "Molière": 2.0}, "of_the_methods_but_Hartree–Fock": {"spread_in_%_of_r²SCAN's_distance": 1.5, "against_ZBL": "all stop the atoms closer together"}}, {"energy_eV": 100, "distance_Å": {"r²SCAN": 1.205, "LDA": 1.197, "PBE0": 1.205, "ωB97M-V": 1.206, "Hartree–Fock": 1.217, "MP2": 1.205, "CCSD(T)": 1.208, "ZBL": 1.227, "Kr–C": 1.167, "Molière": 1.228}, "formulas'_errors_in_%_of_r²SCAN's_distance": {"ZBL": 1.8, "Kr–C": -3.2, "Molière": 2.0}, "of_the_methods_but_Hartree–Fock": {"spread_in_%_of_r²SCAN's_distance": 0.9, "against_ZBL": "all stop the atoms closer together"}}, {"energy_eV": 300, "distance_Å": {"r²SCAN": 0.949, "LDA": 0.946, "PBE0": 0.949, "ωB97M-V": 0.95, "Hartree–Fock": 0.953, "MP2": 0.951, "CCSD(T)": 0.951, "ZBL": 0.957, "Kr–C": 0.921, "Molière": 0.988}, "formulas'_errors_in_%_of_r²SCAN's_distance": {"ZBL": 0.8, "Kr–C": -3.0, "Molière": 4.1}, "of_the_methods_but_Hartree–Fock": {"spread_in_%_of_r²SCAN's_distance": 0.6, "against_ZBL": "all stop the atoms closer together"}}, {"energy_eV": 1000, "distance_Å": {"r²SCAN": 0.705, "LDA": 0.703, "PBE0": 0.704, "ωB97M-V": 0.705, "Hartree–Fock": 0.706, "ZBL": 0.702, "Kr–C": 0.679, "Molière": 0.739}, "formulas'_errors_in_%_of_r²SCAN's_distance": {"ZBL": -0.4, "Kr–C": -3.6, "Molière": 4.9}, "of_the_methods_but_Hartree–Fock": {"spread_in_%_of_r²SCAN's_distance": 0.2, "against_ZBL": "all stop the atoms farther apart"}}, {"energy_eV": 3000, "distance_Å": {"r²SCAN": 0.508, "LDA": 0.507, "PBE0": 0.508, "ωB97M-V": 0.508, "Hartree–Fock": 0.509, "ZBL": 0.505, "Kr–C": 0.4909, "Molière": 0.531}, "formulas'_errors_in_%_of_r²SCAN's_distance": {"ZBL": -0.7, "Kr–C": -3.4, "Molière": 4.5}, "of_the_methods_but_Hartree–Fock": {"spread_in_%_of_r²SCAN's_distance": 0.2, "against_ZBL": "all stop the atoms farther apart"}}]}, "momentum_transfer_cross_section": {"about": "The classical scattering integral of 1 − cos θ over the impact area, at that energy in the centre-of-mass frame, by our own quadrature. A calculated curve counts only where it's positive, so the pair's attraction is left out. The nuclear stopping is the energy that the moving atom loses to one at rest, integrated over the impact area, and so is that area times half its loss in a head-on collision. It's for the elements' mean masses, and leaves out electronic stopping.", "values": [{"energy_eV": 100, "area_Å²": {"r²SCAN": 5.22, "LDA": 5.15, "PBE0": 5.23, "ωB97M-V": 5.24, "MP2": 5.22, "CCSD(T)": 5.25, "ZBL": 5.47, "Kr–C": 4.89, "Molière": 5.34}, "formulas'_errors_in_%_of_r²SCAN's_area": {"ZBL": 4.7, "Kr–C": -6.4, "Molière": 2.3}, "nuclear_stopping": {"Rh on In": {"energy_in_the_laboratory_eV": 190, "eV_Å²": {"r²SCAN": 494.0, "ZBL": 517.0}}, "In on Rh": {"energy_in_the_laboratory_eV": 212, "eV_Å²": {"r²SCAN": 551.0, "ZBL": 577.0}}}}, {"energy_eV": 300, "area_Å²": {"r²SCAN": 3.37, "LDA": 3.34, "PBE0": 3.36, "ωB97M-V": 3.37, "MP2": 3.38, "CCSD(T)": 3.38, "ZBL": 3.4, "Kr–C": 3.13, "Molière": 3.55}, "formulas'_errors_in_%_of_r²SCAN's_area": {"ZBL": 1.0, "Kr–C": -6.9, "Molière": 5.6}, "nuclear_stopping": {"Rh on In": {"energy_in_the_laboratory_eV": 569, "eV_Å²": {"r²SCAN": 954.0, "ZBL": 964.0}}, "In on Rh": {"energy_in_the_laboratory_eV": 635, "eV_Å²": {"r²SCAN": 1060.0, "ZBL": 1080.0}}}}, {"energy_eV": 1000, "area_Å²": {"r²SCAN": 1.88, "LDA": 1.88, "PBE0": 1.88, "ωB97M-V": 1.88, "ZBL": 1.89, "Kr–C": 1.77, "Molière": 2.08}, "formulas'_errors_in_%_of_r²SCAN's_area": {"ZBL": 0.1, "Kr–C": -6.3, "Molière": 10.1}, "nuclear_stopping": {"Rh on In": {"energy_in_the_laboratory_eV": 1896, "eV_Å²": {"r²SCAN": 1780.0, "ZBL": 1780.0}}, "In on Rh": {"energy_in_the_laboratory_eV": 2116, "eV_Å²": {"r²SCAN": 1990.0, "ZBL": 1990.0}}}}, {"energy_eV": 3000, "area_Å²": {"r²SCAN": 1.04, "LDA": 1.04, "PBE0": 1.04, "ωB97M-V": 1.04, "ZBL": 1.02, "Kr–C": 0.958, "Molière": 1.13}, "formulas'_errors_in_%_of_r²SCAN's_area": {"ZBL": -2.2, "Kr–C": -7.8, "Molière": 9.2}, "nuclear_stopping": {"Rh on In": {"energy_in_the_laboratory_eV": 5689, "eV_Å²": {"r²SCAN": 2950.0, "ZBL": 2880.0}}, "In on Rh": {"energy_in_the_laboratory_eV": 6347, "eV_Å²": {"r²SCAN": 3290.0, "ZBL": 3220.0}}}}]}, "electronic_states": {"about": "In r²SCAN. The screening is the energy as a share of the bare nuclei's repulsion. The spin is the excess of electrons with one spin over those with the other, or 2S. Where S² is well over S(S + 1), the determinant mixes several spin states, and its spin needn't be the true ground state's. Other methods' spins are given where their lowest configuration's differs. A dipole is positive if the second atom's end is. The next configuration's energy is over the lowest's, and is given only where one that was run lies within 1 eV. It has to differ in its numbers of σ, π, δ or φ electrons, or of doubly filled orbitals.", "values": [{"distance_Å": 0.35, "screening": 0.0947, "electrons": "36 σ, 38 π, 16 δ, 4 φ", "spin": 2, "S²": 2.49, "highest_filled_level_eV": -4.57, "dipole_D": -0.58, "next_configuration_eV": 0.69, "starts_tried": 18}, {"distance_Å": 0.4, "screening": 0.0743, "electrons": "36 σ, 38 π, 16 δ, 4 φ", "spin": 4, "S²": 6.11, "highest_filled_level_eV": -5.06, "dipole_D": -1.96, "spin_in_other_methods": {"LDA": 2, "PBE0": 2, "ωB97M-V": 2}, "next_configuration_eV": 0.08, "starts_tried": 33}, {"distance_Å": 0.45, "screening": 0.0601, "electrons": "36 σ, 37 π, 17 δ, 4 φ", "spin": 4, "S²": 6.03, "highest_filled_level_eV": -4.39, "dipole_D": -2.04, "spin_in_other_methods": {"LDA": 2, "Hartree–Fock": 6}, "next_configuration_eV": 0.58, "starts_tried": 28}, {"distance_Å": 0.5, "screening": 0.0496, "electrons": "36 σ, 38 π, 18 δ, 2 φ", "spin": 6, "S²": 12.02, "highest_filled_level_eV": -5.53, "dipole_D": -2.59, "starts_tried": 27}, {"distance_Å": 0.6, "screening": 0.034, "electrons": "38 σ, 40 π, 16 δ", "spin": 0, "S²": 0.0, "highest_filled_level_eV": -4.75, "dipole_D": 1.56, "next_configuration_eV": 0.62, "starts_tried": 15}, {"distance_Å": 0.7, "screening": 0.0226, "electrons": "38 σ, 40 π, 16 δ", "spin": 0, "S²": 0.0, "highest_filled_level_eV": -5.17, "dipole_D": 0.94, "starts_tried": 7}, {"distance_Å": 0.8, "screening": 0.0152, "electrons": "38 σ, 40 π, 16 δ", "spin": 0, "S²": 0.0, "highest_filled_level_eV": -5.57, "dipole_D": 0.68, "starts_tried": 8}, {"distance_Å": 0.9, "screening": 0.0106, "electrons": "38 σ, 40 π, 16 δ", "spin": 0, "S²": 0.0, "highest_filled_level_eV": -5.79, "dipole_D": 0.05, "next_configuration_eV": 0.36, "starts_tried": 14}, {"distance_Å": 1.0, "screening": 0.00758, "electrons": "37 σ, 41 π, 16 δ", "spin": 2, "S²": 2.1, "highest_filled_level_eV": -5.33, "dipole_D": -1.43, "spin_in_other_methods": {"MP2": 0, "CCSD(T)": 0}, "next_configuration_eV": 0.65, "starts_tried": 15}, {"distance_Å": 1.1, "screening": 0.00542, "electrons": "37 σ, 41 π, 16 δ", "spin": 2, "S²": 2.02, "highest_filled_level_eV": -4.92, "dipole_D": -0.89, "next_configuration_eV": 0.41, "starts_tried": 18}, {"distance_Å": 1.2, "screening": 0.00386, "electrons": "37 σ, 41 π, 16 δ", "spin": 2, "S²": 2.01, "highest_filled_level_eV": -4.39, "dipole_D": -0.5, "spin_in_other_methods": {"LDA": 0, "MP2": 0, "CCSD(T)": 0}, "next_configuration_eV": 0.12, "starts_tried": 17}, {"distance_Å": 1.3, "screening": 0.0027, "electrons": "38 σ, 40 π, 16 δ", "spin": 0, "S²": 0.0, "highest_filled_level_eV": -4.21, "dipole_D": 0.14, "spin_in_other_methods": {"Hartree–Fock": 2}, "next_configuration_eV": 0.5, "starts_tried": 12}, {"distance_Å": 1.4, "screening": 0.00186, "electrons": "38 σ, 40 π, 16 δ", "spin": 0, "S²": 0.0, "highest_filled_level_eV": -4.0, "dipole_D": -0.26, "next_configuration_eV": 0.86, "starts_tried": 14}, {"distance_Å": 1.5, "screening": 0.00124, "electrons": "38 σ, 40 π, 16 δ", "spin": 0, "S²": 0.0, "highest_filled_level_eV": -3.93, "dipole_D": -0.31, "spin_in_other_methods": {"Hartree–Fock": 2}, "next_configuration_eV": 0.82, "starts_tried": 14}, {"distance_Å": 1.6, "screening": 0.000798, "electrons": "38 σ, 40 π, 16 δ", "spin": 0, "S²": 0.0, "highest_filled_level_eV": -3.98, "dipole_D": -0.16, "next_configuration_eV": 0.84, "starts_tried": 14}, {"distance_Å": 1.8, "screening": 0.000262, "electrons": "38 σ, 40 π, 16 δ", "spin": 0, "S²": 0.0, "highest_filled_level_eV": -3.82, "dipole_D": -0.11, "spin_in_other_methods": {"Hartree–Fock": 2}, "next_configuration_eV": 0.6, "starts_tried": 15}, {"distance_Å": 2.0, "screening": -4.06e-07, "electrons": "38 σ, 40 π, 16 δ", "spin": 0, "S²": 0.35, "highest_filled_level_eV": -3.99, "dipole_D": -0.35, "spin_in_other_methods": {"Hartree–Fock": 2}, "next_configuration_eV": 0.13, "starts_tried": 18}, {"distance_Å": 2.2, "screening": -0.000127, "electrons": "39 σ, 40 π, 15 δ", "spin": 2, "S²": 2.02, "highest_filled_level_eV": -4.24, "dipole_D": 0.02, "spin_in_other_methods": {"LDA": 0}, "next_configuration_eV": 0.08, "starts_tried": 22}]}, "convergence_with_the_basis": [{"distance_Å": 0.5, "r²SCAN_eV": {"double_zeta": 3175.9, "triple_zeta": 3147.2, "quadruple_zeta": 3131.6}, "triple_over_quadruple_in_%": 0.5}, {"distance_Å": 1.0, "r²SCAN_eV": {"double_zeta": 245.3, "triple_zeta": 240.6, "quadruple_zeta": 239.3}, "triple_over_quadruple_in_%": 0.5}, {"distance_Å": 1.5, "r²SCAN_eV": {"double_zeta": 26.76, "triple_zeta": 26.25, "quadruple_zeta": 26.19}, "triple_over_quadruple_in_%": 0.2}, {"distance_Å": 1.8, "r²SCAN_eV": {"double_zeta": 4.801, "triple_zeta": 4.624, "quadruple_zeta": 4.6}, "triple_over_quadruple_in_%": 0.5}], "against_VASP": {"about": "How close VASP's PAW files can come. These are other runs than those above: r²SCAN without spin and with Fermi smearing of 0.3 eV, for the pair and its atoms, so that both codes treat spin and occupations alike. The values are free energies. VASP had its PBE-made files, a cubic box of 11 Å and the stated cutoff. Its error is against PySCF with all electrons, and includes those of its frozen cores, its overlapping spheres, its cutoff and its box, and that of PySCF's basis. The box's reached 3.5% in tests with Cs, at 3 eV. VASP's error is given as a percentage only where the all-electron repulsion is over 3 eV. A null is a run that didn't converge or finish, as VASP's may not where its spheres overlap far.", "values": [{"distance_Å": 1.0, "all_electrons_eV": 240.5, "VASP_eV": {"Rh and In at 400 eV": 27.4, "Rh_pv and In_d at 400 eV": 109.0, "Rh_sv_GW and In_sv_GW at 900 eV": 270.7}, "error_in_%": {"Rh and In at 400 eV": -88.6, "Rh_pv and In_d at 400 eV": -54.7, "Rh_sv_GW and In_sv_GW at 900 eV": 12.5}}, {"distance_Å": 1.1, "all_electrons_eV": 156.4, "VASP_eV": {"Rh and In at 400 eV": 17.8, "Rh_pv and In_d at 400 eV": 67.39, "Rh_sv_GW and In_sv_GW at 900 eV": 165.4}, "error_in_%": {"Rh and In at 400 eV": -88.6, "Rh_pv and In_d at 400 eV": -56.9, "Rh_sv_GW and In_sv_GW at 900 eV": 5.8}}, {"distance_Å": 1.2, "all_electrons_eV": 101.8, "VASP_eV": {"Rh and In at 400 eV": 11.94, "Rh_pv and In_d at 400 eV": 44.56, "Rh_sv_GW and In_sv_GW at 900 eV": 103.8}, "error_in_%": {"Rh and In at 400 eV": -88.3, "Rh_pv and In_d at 400 eV": -56.2, "Rh_sv_GW and In_sv_GW at 900 eV": 2.0}}, {"distance_Å": 1.3, "all_electrons_eV": 65.92, "VASP_eV": {"Rh and In at 400 eV": 8.304, "Rh_pv and In_d at 400 eV": 31.49, "Rh_sv_GW and In_sv_GW at 900 eV": 66.29}, "error_in_%": {"Rh and In at 400 eV": -87.4, "Rh_pv and In_d at 400 eV": -52.2, "Rh_sv_GW and In_sv_GW at 900 eV": 0.6}}, {"distance_Å": 1.4, "all_electrons_eV": 42.05, "VASP_eV": {"Rh and In at 400 eV": 5.959, "Rh_pv and In_d at 400 eV": 23.07, "Rh_sv_GW and In_sv_GW at 900 eV": 42.18}, "error_in_%": {"Rh and In at 400 eV": -85.8, "Rh_pv and In_d at 400 eV": -45.1, "Rh_sv_GW and In_sv_GW at 900 eV": 0.3}}, {"distance_Å": 1.5, "all_electrons_eV": 26.22, "VASP_eV": {"Rh and In at 400 eV": 4.292, "Rh_pv and In_d at 400 eV": 16.82, "Rh_sv_GW and In_sv_GW at 900 eV": 26.32}, "error_in_%": {"Rh and In at 400 eV": -83.6, "Rh_pv and In_d at 400 eV": -35.9, "Rh_sv_GW and In_sv_GW at 900 eV": 0.4}}, {"distance_Å": 1.6, "all_electrons_eV": 15.79, "VASP_eV": {"Rh and In at 400 eV": 2.922, "Rh_pv and In_d at 400 eV": 11.72, "Rh_sv_GW and In_sv_GW at 900 eV": 15.85}, "error_in_%": {"Rh and In at 400 eV": -81.5, "Rh_pv and In_d at 400 eV": -25.8, "Rh_sv_GW and In_sv_GW at 900 eV": 0.4}}, {"distance_Å": 1.8, "all_electrons_eV": 4.459, "VASP_eV": {"Rh and In at 400 eV": 0.5, "Rh_pv and In_d at 400 eV": 4.097, "Rh_sv_GW and In_sv_GW at 900 eV": 4.464}, "error_in_%": {"Rh and In at 400 eV": -88.8, "Rh_pv and In_d at 400 eV": -8.1, "Rh_sv_GW and In_sv_GW at 900 eV": 0.1}}, {"distance_Å": 2.0, "all_electrons_eV": -0.272, "VASP_eV": {"Rh and In at 400 eV": -1.324, "Rh_pv and In_d at 400 eV": -0.22, "Rh_sv_GW and In_sv_GW at 900 eV": -0.278}}, {"distance_Å": 2.2, "all_electrons_eV": -2.039, "VASP_eV": {"Rh and In at 400 eV": -2.298, "Rh_pv and In_d at 400 eV": -2.01, "Rh_sv_GW and In_sv_GW at 900 eV": -2.043}}, {"distance_Å": 2.4, "all_electrons_eV": -2.508, "VASP_eV": {"Rh and In at 400 eV": -2.584, "Rh_pv and In_d at 400 eV": -2.497, "Rh_sv_GW and In_sv_GW at 900 eV": -2.507}}]}, "run_times": ["a free atom's levels in PySCF, in r²SCAN and then Hartree–Fock, to choose its frozen core, 2 runs (1 atoms): 3 to 23 s each on 16 vCPUs (AMD EPYC).", "all-electron runs of a free atom in PySCF: a search of its configurations in r²SCAN, and then LDA, PBE0, ωB97M-V, Hartree–Fock, MP2 and CCSD(T), 2 runs (1 atoms): 30 to 109 s each on 16 vCPUs (AMD EPYC).", "all-electron runs of the pair at each distance in PySCF: a search of its configurations in r²SCAN, and then LDA, PBE0, ωB97M-V, Hartree–Fock, MP2 and CCSD(T) (2 atoms): 7,456 s on 32 vCPUs (Intel Xeon).", "a search of the pair's configurations, in all-electron Hartree–Fock in PySCF (2 atoms): 3,031 s on 16 vCPUs (Intel Xeon).", "all-electron runs of a free atom in PySCF, from each high-spin filling of its s and d orbitals: r²SCAN, LDA, PBE0, ωB97M-V, Hartree–Fock, MP2 and CCSD(T) (1 atoms): 212 s on 16 vCPUs (Intel Xeon).", "all-electron r²SCAN single points without spin in PySCF, of the pair and its atoms (2 atoms): 159 s on 16 vCPUs (AMD EPYC)."]}